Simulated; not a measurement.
{"formula": "BiTaO4", "space_group": "Pnc2", "property": "effective masses", "method": {"name": "r²SCAN without spin–orbit coupling or phonons, as the bare bands' conductivity masses, averaged over each edge's carriers at 300 K", "program": "The DFT code and BoltzTraP2 26.3.1", "known_error": "Without spin–orbit coupling, masses in compounds of Tl, Pb, Bi, Po or At can be far off, and in our tests on two lead chalcogenides were about four times the measured ones or more."}, "notes": ["A carrier's mass is the harmonic mean over directions.", "The distance to the next band is the least at one k-point, among the states within 0.1 eV of the edge.", "Spin–orbit coupling on its heavy atoms can change the masses markedly.", "Coordinates of k are in the reciprocal axes of the conventional cell.", "The remaining notes are on the crystal's structure and ground state.", "With spin–orbit coupling a gap in r²SCAN is usually too narrow, so it needn't be nearer the real one than the gap without."], "caution": "The crystal's structure or ground state is in some doubt; see the notes after the results.", "structure": {"cell": {"a": 5.431, "b": 5.301, "c": 5.718}, "sites": [["Bi", "2a", 0, 0, 0], ["Ta", "2b", 0.5, 0, 0.3983], ["O", "4c", 0.2023, 0.1644, 0.3031], ["O", "4c", 0.3573, 0.742, 0.1037]], "relaxed_in": "r²SCAN", "starting_structure": "a calculated one from the Alexandria database"}, "values": {"electron_mass_mₑ": 1.9, "electron_masses_by_direction_mₑ": {"along b": 1.3, "along a": 1.5, "along c": 5.7}, "electron_density_of_states_mass_mₑ": 3.3, "effective_density_of_conduction_states_at_300_K_per_cm3": 1.5e+20, "conduction_bottom_at": "near k = (0.5, 0, 0.11)", "distance_to_the_next_conduction_band_eV": 0.0, "hole_mass_mₑ": 1.9, "hole_masses_by_direction_mₑ": {"along a": 1.1, "along b": 2.6, "along c": 3.2}, "hole_density_of_states_mass_mₑ": 4.5, "effective_density_of_valence_states_at_300_K_per_cm3": 2.4e+20, "valence_top_at": "near k = (0.28, 0.32, 0.5)", "distance_to_the_next_valence_band_eV": 0.09}, "ground_state": {"method": "r²SCAN", "program": "dft", "energy_above_hull_meV_per_atom": 61, "magnetic_order": "none"}, "notes_on_the_results": {"notes": ["The remaining notes are on the crystal's structure and ground state.", "The crystal lies 61 meV per atom above another structure of this formula, a measured one (COD 1532721) in space group Pnna.", "Without spin–orbit coupling, a wide gap in r²SCAN of an oxide of Bi is typically within about 10% of the measured edge of absorption."]}, "run_times": {"this_property": ["r²SCAN single point with band energies, 3 runs (12 atoms, 54 k-points): from 10 s (bands at 1 k-point) to 18 s (bands at 72 k-points) on 4 vCPUs (AMD EPYC), summing to 44 s.", "r²SCAN single point with band energies, 4 runs (12 atoms, 54 k-points): from 12 s (bands at 236 k-points) to 29 s (bands at 320 k-points) on 16 vCPUs (AMD EPYC), summing to 75 s.", "BoltzTraP2, band interpolation and Boltzmann transport (12 atoms, 6 bands, 602 irreducible k-points): 38 s on 4 vCPUs (Intel Xeon).", "Together these used 25 vCPU-minutes."]}}